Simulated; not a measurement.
{"material": "amorphous Ge₃₅Se₄₈Te₁₇", "nominal_atomic_percent": {"Ge": 35.0, "Se": 48.0, "Te": 17.0}, "how_its_cells_were_made": "A learned potential (a NEP) cooled 6 melts of about 100 atoms (starting temperature 1200 K) at 0.7 K/ps, under 0.3 GPa, and another, PET-MAD, annealed them. VASP, in r²SCAN+rVV10 without spin, then relaxed each glass's atoms and volume at 0 K. The melts were cooled under a load, which was chosen to bring six trial glasses near their measured densities. So fast a quench leaves more disorder than a real glass has, and the composition may really crystallise or unmix.", "cell": "Number 3 of 6. One cell's values scatter about the glass's.", "atoms_in_the_cell": {"Ge": 35, "Se": 48, "Te": 17}, "structure": {"method": "A learned potential's quench, last relaxed in r²SCAN+rVV10 by our DFT code.", "cubic_cell_side_angstrom": 14.486, "positions_angstrom": {"Ge": [[8.49, 3.41, 6.66], [0.48, 3.59, 1.52], [2.92, 5.92, 8.74], [6.82, 7.53, 14.4], [3.5, 1.19, 1.84], [7.26, 1.28, 13.02], [4.48, 13.77, 6.88], [11.59, 8.99, 9.47], [14.31, 0.71, 7.21], [11.7, 5.22, 0.91], [14.14, 6.94, 2.88], [7.01, 8.25, 3.47], [11.69, 8.01, 5.22], [3.35, 3.04, 12.07], [8.24, 11.07, 10.21], [9.27, 7.92, 2.42], [11.2, 0.28, 12.75], [10.8, 14.25, 2.12], [10.6, 5.96, 7.84], [6.35, 4.34, 13.16], [13.24, 3.03, 12.83], [12.54, 0.26, 10.46], [11.69, 11.19, 0.77], [13.16, 11.5, 12.0], [8.92, 0.14, 4.93], [3.85, 7.05, 12.2], [1.7, 3.12, 8.07], [5.52, 10.6, 5.04], [2.44, 12.37, 6.69], [1.8, 9.62, 13.59], [5.22, 12.5, 10.82], [5.84, 2.12, 4.37], [8.17, 14.37, 9.92], [1.77, 13.59, 13.52], [3.57, 9.33, 7.65]], "Se": [[6.24, 10.42, 2.78], [6.26, 8.43, 5.75], [12.52, 6.83, 8.9], [8.24, 1.06, 7.03], [7.18, 0.5, 3.28], [4.05, 5.04, 13.68], [10.81, 3.94, 6.55], [12.14, 0.33, 8.06], [11.01, 12.27, 12.82], [7.26, 3.01, 0.31], [1.79, 7.62, 7.6], [1.65, 0.81, 8.76], [13.24, 2.62, 10.51], [3.76, 4.11, 7.39], [4.81, 6.6, 10.09], [12.72, 6.02, 4.56], [13.02, 9.24, 11.37], [12.82, 13.08, 1.84], [4.0, 1.29, 5.66], [4.47, 3.17, 2.7], [3.12, 10.49, 5.23], [9.68, 7.67, 6.45], [14.15, 10.93, 14.13], [7.42, 4.67, 8.37], [0.7, 4.16, 13.66], [8.63, 9.04, 0.37], [11.0, 9.29, 3.32], [10.8, 1.27, 4.0], [13.39, 9.35, 6.2], [9.28, 5.22, 9.66], [1.2, 4.68, 9.82], [6.37, 12.48, 6.22], [7.72, 6.18, 12.67], [13.28, 0.9, 13.83], [14.31, 13.05, 10.66], [11.31, 4.42, 13.19], [5.08, 8.8, 13.32], [1.61, 7.64, 12.07], [6.02, 10.64, 9.5], [2.14, 11.16, 8.66], [7.09, 4.1, 4.88], [5.94, 2.93, 11.31], [9.61, 5.58, 2.06], [0.09, 2.93, 6.33], [9.81, 0.79, 0.23], [13.08, 7.1, 0.74], [9.61, 12.54, 8.92], [12.67, 3.45, 2.17]], "Te": [[4.43, 13.35, 2.51], [2.04, 12.46, 1.56], [1.66, 5.3, 3.05], [0.54, 9.37, 3.05], [3.96, 0.87, 13.73], [11.95, 10.86, 7.66], [9.48, 1.86, 11.39], [0.92, 1.08, 2.09], [9.6, 12.08, 4.97], [2.64, 8.68, 1.43], [5.82, 6.41, 2.05], [3.14, 11.53, 12.25], [9.02, 12.39, 2.3], [9.14, 8.67, 10.36], [7.6, 12.73, 12.19], [0.34, 13.31, 5.47], [5.03, 0.21, 9.24]]}}, "density": {"method": "The volume that VASP's r²SCAN+rVV10 gave after the learned potential's quench.", "known_error": "It was about 4% under the measured density in 32 chalcogenide glasses and films.", "g_per_cm3": 4.64}, "thermal_conductivity": {"method": "Calculated by the harmonic theory of Allen and Feldman, in r²SCAN+rVV10 without spin, by our plane-wave PAW DFT code. That relaxed the cell's atoms again at its volume, to 0.003 eV/Å, and found its force constants by perturbation theory, at 300 eV and Γ. They were interpolated to 4×4×4 wavevectors, with the long-ranged forces of the Born charges. A mode's diffusivity sums its couplings to the others by the heat flux, and we gave that sum's delta function a Gaussian's standard deviation of 0.38 meV, which is four spacings of the lower half of the modes. The modes have Bose–Einstein statistics, and the structure is frozen at every temperature. Anharmonicity, the long free paths of sound waves, any electrons' heat and a film's interfaces are left out.", "known_error": "It usually reads low, and it failed its check on changes. For about 35 chalcogenide glasses and films at room temperature, it gave a median of about 0.75 of the measured value, and 0.6 to 1.15 for eight in ten. Most bulk selenides read about 0.7, as did Ge₂Sb₂Te₅, the best-measured film, while one laboratory's films and two Te-rich glasses mostly read high. It followed the changes among bulk Ge–Ga–Se glasses, but among like tellurides it did worse than assuming none. Other temperatures are unchecked, and many such glasses soften or crystallise below 600 K.", "at_300_k_w_per_m_k": 0.151, "along_x_y_and_z_at_300_k_w_per_m_k": [0.14, 0.178, 0.134], "by_temperature_w_per_m_k": {"100 K": 0.135, "150 K": 0.144, "200 K": 0.148, "250 K": 0.149, "300 K": 0.151, "400 K": 0.152, "500 K": 0.152, "600 K": 0.153}}, "dielectric_response": {"method": "Perturbation theory in r²SCAN+rVV10 by our DFT code, on one shifted k-point, with the ions' part from the harmonic modes at Γ. One soft mode can dominate that part in a cell.", "known_error": "These weren't checked against measurements, and defect levels in a quenched cell's gap can inflate them. In 99 chalcogenide cells the electronic constant was a median 6% above that of a method in VASP, and the static one 9%. In this cell, the program warned that the k-points may be too few for this response.", "electronic_dielectric_constant": 9.39, "static_dielectric_constant": 16.5, "mean_born_charges_e": {"Ge": 2.36, "Se": -1.49, "Te": -0.66}}, "run_times": ["r²SCAN+rVV10 relaxation, perturbation theory with a field and Allen–Feldman sums in our DFT code (100 atoms): 1,131 s on 16 vCPUs (AMD EPYC)."]}